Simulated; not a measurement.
{"material": "amorphous Si₆₈Sr₂₀Al₁₂ oxide", "family": "silicate glasses and oxynitrides", "design": {"base": "Si", "second": "Al", "second_percent": 12, "third": "Sr", "third_percent": 20, "fourth": null, "fourth_percent": 0, "nitrogen": 0}, "nominal_atomic_percent": {"Al": 4.38, "O": 63.5, "Si": 24.82, "Sr": 7.3}, "method": "One cell of this glass, which learned potentials quenched from the melt and DFT then relaxed. One cell's values scatter about the glass's. Springs kept the hot anions from pairing. So fast a quench leaves more disorder than a real glass has, and the composition may really crystallise or unmix. VASP then calculated the cells in r²SCAN+rVV10 at one k-point, without spin. A cell counts as relaxed if no force is over 0.15 eV/Å. A learned potential proposes how the ions follow a strain or a field, and directions in which it slides are pinned. That can leave one cell's modulus a fifth too high. The moduli are Voigt's averages, an upper bound. Neighbours are counted within 1.32 times the cation's usual distance to its three nearest anions, and their means are over the cations. The mean bond length averages each kind of bond's median. The formation energy is from the elements' crystals and molecules, whose runs had their own cutoff and k-meshes, with no correction. The electrons' responses are plain r²SCAN's. The spectrum is of independent electrons on a finer mesh, with the empty bands raised by HSE06's shift. Tauc's line is fitted where α is 30,000 to 200,000 per cm, and no gap is given where it ends well below the cells' lowest transitions. The index is at 633 nm, from ε∞ in a finite field, with that spectrum's dispersion.", "check_against_measurements": {"summary": "Against measurements on dense films and bulk glasses of oxides and oxynitrides, this method's mean error, and its root-mean-square error in a change, were: density 1% low and 5% (45 cases); Young's modulus 18% low and 21% (29 cases); index 1% high and 3% (34 cases); dielectric constant κ 3% low and 37% (76 cases); Tauc gap 13% low and 23% (31 cases, and 1 with no value). Over amorphous materials of all sorts, they were 1% high and 2% for 50 bond lengths, and 1% high and 13% for 53 coordination numbers. No formation energy or thermal conductivity was compared.", "properties": {"density": {"bar": "met", "least_change_taken_as_resolved": "12%"}, "Young's modulus": {"bar": "missed, with an error in a change of 21% (23% among films), against a bar of 11% and 64% for predicting no change", "least_change_taken_as_resolved": "26%"}, "refractive index": {"bar": "missed, with an error in a change of 4.1% among films, against a bar of 3.5% and 19% for predicting no change", "least_change_taken_as_resolved": "7%"}, "dielectric constant κ": {"bar": "missed, with an error in a change of 37% (45% among films), against a bar of 15% and 90% for predicting no change", "least_change_taken_as_resolved": "57%"}, "Tauc gap": {"bar": "missed, with an error in a change of 23%, against a bar of 9% and 39% for predicting no change", "least_change_taken_as_resolved": "26%"}, "mean bond length": {"bar": "missed, with an error in a change of 2.7% among films, against a bar of 2% and 22% for predicting no change", "least_change_taken_as_resolved": "4%"}, "mean coordination number": {"bar": "missed, with an error in a change of 13% (15% among films), against a bar of 10% and 69% for predicting no change", "least_change_taken_as_resolved": "17%"}}}, "atoms_in_the_cell": {"Al": 4, "O": 64, "Si": 25, "Sr": 8}, "density_g_per_cm3": 2.815, "youngs_modulus_gpa": 73.372, "mean_coordination": 4.568, "mean_bond_length_angstrom": 1.927, "formation_energy_ev_per_atom": -3.118, "static_dielectric_constant": 5.909, "refractive_index": 1.541, "tauc_gap_ev": 6.473, "bulk_modulus_gpa": 49.783, "shear_modulus_gpa": 29.247, "electronic_dielectric_constant": 2.343, "hse06_gap_between_levels_at_gamma_ev": 5.585, "failures": [], "structure_from_the_learned_potential": {"cubic_cell_side_angstrom": 11.46, "positions_angstrom": {"Al": [[0.94, 7.606, 7.356], [2.16, 10.584, 0.066], [1.222, 0.914, 2.059], [8.241, 1.302, 3.961]], "O": [[5.765, 4.069, 5.052], [8.234, 1.38, 2.219], [11.148, 8.744, 7.877], [8.271, 4.707, 5.819], [4.534, 9.176, 7.093], [0.078, 8.118, 1.156], [8.853, 10.093, 7.433], [7.362, 9.626, 0.979], [8.78, 11.137, 4.382], [2.397, 0.853, 0.513], [0.539, 5.671, 11.39], [6.425, 10.555, 8.382], [4.007, 2.742, 1.197], [8.63, 8.341, 4.094], [7.454, 7.182, 2.086], [0.198, 6.145, 6.758], [6.453, 5.982, 9.477], [1.709, 3.22, 11.406], [8.447, 10.063, 10.019], [7.913, 7.479, 11.045], [5.404, 3.827, 8.351], [11.073, 11.369, 7.166], [1.657, 1.071, 8.274], [6.086, 5.925, 6.875], [10.512, 9.776, 2.935], [3.952, 11.145, 8.776], [10.498, 9.461, 5.487], [11.051, 3.725, 9.866], [1.925, 4.287, 5.843], [0.821, 10.663, 1.214], [3.858, 2.158, 10.063], [4.322, 2.407, 3.692], [2.113, 10.195, 7.241], [3.443, 6.764, 10.771], [10.718, 1.196, 9.471], [3.168, 9.192, 0.248], [1.624, 10.459, 9.877], [1.586, 0.088, 3.644], [3.344, 9.852, 4.878], [4.838, 8.804, 9.682], [3.812, 10.758, 2.455], [8.638, 2.843, 9.196], [6.834, 0.422, 11.211], [4.672, 1.967, 6.335], [9.197, 6.316, 9.156], [9.672, 2.376, 0.198], [9.395, 11.268, 0.565], [5.439, 7.842, 0.588], [1.722, 9.03, 2.99], [10.951, 1.327, 2.233], [11.275, 2.51, 7.134], [3.361, 4.788, 2.842], [1.234, 6.222, 4.223], [3.97, 6.027, 8.302], [6.771, 6.447, 4.493], [1.858, 2.517, 2.708], [7.43, 8.159, 8.516], [2.354, 7.84, 6.304], [9.178, 2.779, 4.295], [10.84, 4.448, 5.055], [2.026, 4.788, 9.431], [6.596, 1.552, 4.452], [1.647, 7.319, 8.943], [9.01, 5.6, 3.529]], "Si": [[10.416, 9.901, 7.028], [3.327, 3.212, 2.655], [5.498, 5.383, 8.319], [3.046, 2.275, 11.397], [2.762, 6.253, 9.376], [9.915, 2.502, 10.076], [0.745, 5.333, 5.437], [5.334, 2.422, 4.991], [3.09, 9.27, 6.335], [7.97, 10.788, 11.419], [0.004, 1.225, 8.031], [6.738, 5.238, 5.583], [0.357, 9.351, 2.099], [4.21, 8.197, 11.058], [7.818, 9.711, 8.58], [2.318, 11.07, 8.588], [0.906, 4.362, 10.599], [7.024, 8.05, 0.81], [4.941, 9.882, 8.486], [8.028, 6.94, 3.554], [9.538, 9.726, 4.204], [9.601, 1.228, 1.351], [2.676, 10.335, 3.466], [7.781, 6.912, 9.517], [9.309, 4.356, 4.551]], "Sr": [[6.253, 1.784, 9.202], [9.902, 4.514, 7.769], [10.913, 7.69, 10.388], [5.607, 0.735, 1.969], [3.115, 3.075, 7.788], [1.711, 6.446, 1.891], [3.598, 5.912, 4.945], [0.417, 2.062, 4.773]]}}, "structure_relaxed_by_dft": {"cubic_cell_side_angstrom": 11.436, "positions_angstrom": {"Al": [[0.941, 7.604, 7.338], [2.159, 10.562, 0.083], [1.225, 0.927, 2.055], [8.218, 1.284, 3.96]], "O": [[5.73, 4.042, 5.077], [8.212, 1.372, 2.219], [11.125, 8.736, 7.867], [8.248, 4.677, 5.808], [4.534, 9.149, 7.086], [0.092, 8.114, 1.142], [8.838, 10.098, 7.408], [7.369, 9.6, 0.987], [8.747, 11.097, 4.379], [2.389, 0.86, 0.507], [0.527, 5.67, 11.353], [6.416, 10.533, 8.376], [4.004, 2.748, 1.186], [8.604, 8.304, 4.104], [7.44, 7.151, 2.081], [0.205, 6.138, 6.747], [6.433, 5.967, 9.464], [1.7, 3.223, 11.383], [8.444, 10.029, 10.0], [7.899, 7.467, 11.014], [5.379, 3.82, 8.305], [11.063, 11.356, 7.131], [1.656, 1.066, 8.281], [6.08, 5.93, 6.864], [10.472, 9.749, 2.922], [3.944, 11.108, 8.79], [10.488, 9.432, 5.471], [11.023, 3.707, 9.837], [1.933, 4.284, 5.813], [0.827, 10.657, 1.236], [3.844, 2.157, 10.027], [4.305, 2.408, 3.681], [2.116, 10.176, 7.234], [3.438, 6.729, 10.758], [10.686, 1.182, 9.454], [3.152, 9.159, 0.255], [1.607, 10.425, 9.875], [1.594, 0.117, 3.651], [3.355, 9.853, 4.872], [4.848, 8.771, 9.676], [3.798, 10.747, 2.432], [8.607, 2.827, 9.155], [6.824, 0.416, 11.189], [4.636, 1.909, 6.323], [9.188, 6.284, 9.137], [9.634, 2.384, 0.197], [9.393, 11.248, 0.56], [5.428, 7.823, 0.608], [1.709, 9.027, 3.011], [10.93, 1.342, 2.228], [11.268, 2.519, 7.128], [3.368, 4.801, 2.825], [1.218, 6.22, 4.2], [3.961, 6.036, 8.278], [6.746, 6.406, 4.473], [1.851, 2.535, 2.691], [7.434, 8.134, 8.48], [2.352, 7.826, 6.28], [9.17, 2.755, 4.291], [10.816, 4.439, 5.056], [2.013, 4.779, 9.396], [6.573, 1.552, 4.428], [1.647, 7.319, 8.923], [8.993, 5.574, 3.517]], "Si": [[10.398, 9.89, 7.008], [3.323, 3.222, 2.644], [5.48, 5.379, 8.297], [3.038, 2.278, 11.366], [2.752, 6.243, 9.353], [9.879, 2.494, 10.048], [0.745, 5.33, 5.422], [5.305, 2.397, 4.988], [3.095, 9.255, 6.322], [7.966, 10.758, 11.396], [0.009, 1.223, 8.02], [6.715, 5.212, 5.581], [0.353, 9.339, 2.103], [4.204, 8.166, 11.046], [7.811, 9.69, 8.557], [2.313, 11.041, 8.593], [0.894, 4.356, 10.566], [7.018, 8.026, 0.81], [4.938, 9.852, 8.482], [8.006, 6.91, 3.548], [9.509, 9.687, 4.2], [9.579, 1.233, 1.349], [2.674, 10.332, 3.466], [7.771, 6.886, 9.492], [9.29, 4.333, 4.541]], "Sr": [[6.233, 1.786, 9.187], [9.895, 4.506, 7.742], [10.884, 7.688, 10.362], [5.603, 0.755, 1.959], [3.093, 3.062, 7.752], [1.708, 6.437, 1.866], [3.598, 5.921, 4.921], [0.411, 2.069, 4.76]]}}, "run_times": ["melt and quench on the learned potential PET-MAD-S 1.6 (with VASP's single points, to correct its pressure), 6 runs (99 to 101 atoms): 5,498 to 10,997 s each on 4 vCPUs (AMD EPYC).", "r²SCAN+rVV10 relaxation in VASP, 6 runs (99 to 101 atoms): 387 to 1,613 s each on 16 vCPUs (AMD EPYC, Intel Xeon).", "r²SCAN response to a field in VASP, 4 runs (99 to 101 atoms): 792 to 1,695 s each on 16 vCPUs (AMD EPYC, Intel Xeon).", "r²SCAN+rVV10 force constants in VASP, 4 runs (99 to 101 atoms): 314 to 793 s each on 16 vCPUs (AMD EPYC, Intel Xeon).", "r²SCAN+rVV10 elastic constants in VASP, 6 runs (99 to 101 atoms): 449 to 1,079 s each on 16 vCPUs (AMD EPYC).", "HSE06 levels in VASP, 4 runs (99 to 101 atoms): 149 to 216 s each on 16 vCPUs (AMD EPYC).", "r²SCAN optical spectrum in VASP, 4 runs (99 to 101 atoms): 541 to 899 s each on 16 vCPUs (AMD EPYC).", "r²SCAN response to a field in VASP (again, by damped steps, as the Born charges had missed their sum rule) (101 atoms): 2,931 s on 16 vCPUs (AMD EPYC)."]}